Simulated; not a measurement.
{"formula": "BaY2Pt9", "space_group": "R-3m", "property": "electric field gradients and quadrupole couplings", "method": {"name": "r²SCAN", "program": "dft", "known_error": "These runs use's own PAW data, which differ from the ground state's."}, "notes": ["The gradients are for atoms at rest. Vzz is the tensor's principal value of largest size. A coupling is the size of eQVzz/h, for the isotope's tabulated quadrupole moment Q (Stone, IAEA, INDC(NDS)-0833, 2021). A site's number counts its element's sites in the structure's order.", "Spin–orbit coupling is left out, which can move the gradients at and beside Pt. In our tests it moved some heavy elements' by next to nothing, and Bi's in Bi₂Se₃ by over half."], "caution": "Some of these results are doubtful; see the notes after them.", "values": {"sites": {"Ba": {"Vzz_1e21_V_per_m2": 14.1, "asymmetry": 0.0, "isotope": "137Ba", "quadrupole_coupling_size_MHz": 80.5, "highest_NQR_line_MHz": 40.3}, "Y": {"Vzz_1e21_V_per_m2": 1.82, "asymmetry": 0.0}, "Pt1": {"Vzz_1e21_V_per_m2": -19.9, "asymmetry": 0.0, "Vzz_axis": "along c"}, "Pt2": {"Vzz_1e21_V_per_m2": -17.3, "asymmetry": 0.0, "Vzz_axis": "along c"}, "Pt3": {"Vzz_1e21_V_per_m2": -21.7, "asymmetry": 0.67, "Vzz_axis": "at 41° to its shortest bond (to Pt)"}}}, "structure": {"cell": {"a": 5.475, "c": 26.256}, "sites": [["Ba", "3a", 0, 0, 0], ["Y", "6c", 0, 0, 0.1407], ["Pt", "3b", 0, 0, 0.5], ["Pt", "6c", 0, 0, 0.3321], ["Pt", "18h", 0.1641, 0.8359, 0.2469]], "relaxed_in": "r²SCAN", "starting_structure": "a calculated one from the Alexandria database"}, "ground_state": {"method": "r²SCAN", "program": "dft", "energy_above_hull_meV_per_atom": 37, "magnetic_order": "none"}, "notes_on_the_results": {"notes": ["By Löwdin's projections in the DFT code, Pt1's d orbitals hold 8.92 electrons, and dxy + dx²−y² − (dxz + dyz)/2 − dz² is +0.18, with z along the axis of Vzz; Pt2's d orbitals hold 9.07 electrons, and dxy + dx²−y² − (dxz + dyz)/2 − dz² is +0.19, with z along the axis of Vzz; Pt3's d orbitals hold 8.97 electrons, and dxy + dx²−y² − (dxz + dyz)/2 − dz² is +0.12, with z along the axis of Vzz. These counts move charge from anions to cations, so they compare only between sites with like neighbours, and to about 0.03 electron. A positive imbalance makes Vzz more positive, but uneven p orbitals, which aren't counted, often outweigh it.", "The gradient at Pt1, Pt2 and Pt3 is what is left of large parts that cancel.", "At Ba and Y, a coarser mesh of k-points may change the gradient by up to a quarter, or by 0.04 × 10²¹ V/m² where it is small.", "We haven't compared a gradient at Pt1, Pt2 and Pt3 with measurement, so the known error doesn't cover it."]}, "run_times": {"this_property": ["r²SCAN single point with electric field gradients (12 atoms, 864 k-points): 1.7 min on 4 vCPUs (Intel Xeon).", "r²SCAN single point with electric field gradients on a coarser k-mesh as a check (12 atoms, 500 k-points): 82 s on 4 vCPUs (Intel Xeon).", "r²SCAN single point (12 atoms, 500 k-points): 59 s on 4 vCPUs (Intel Xeon).", "Together these used 16 vCPU-minutes."]}}